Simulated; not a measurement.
{"formula": "Ra2InSbO6", "space_group": "Fm-3m", "property": "relaxed structure and formation energy", "method": {"name": "r²SCAN", "program": "dft", "known_error": "On oxides and halides in our tests, it missed measured formation enthalpies by 0.07 eV per atom and volumes by 1% on average."}, "notes": ["A learned potential took the relaxation's first steps, and DFT finished it. No distortion of lower symmetry was looked for, except any that an order of spins or orbitals brings, so the crystal may be unstable against one.", "The values with spin–orbit coupling rest on a further run, with no atom moved. All the others leave it out.", "The hull is built from a list of measured and predicted phases of these elements, in the same method. Most of those were relaxed by a learned potential and then loosely by DFT, which in a few left the potential's cell as it was.", "Our list of phases has no other structure of this formula, so none was compared.", "Nearly all the compounds of Ra from which the hull is built are copies of like elements' compounds, so a missing competing phase is likelier than usual.", "Radium has no stable isotope, so this crystal is radioactive.", "The gap of an oxide of Zn, Cd, In or tetravalent Sn in r²SCAN is often half the real one."], "structure": {"cell": {"a": 8.392}, "sites": [["Ra", "8c", 0.25, 0.25, 0.25], ["In", "4a", 0, 0, 0], ["Sb", "4b", 0.5, 0.5, 0.5], ["O", "24e", 0.2607, 0, 0]], "relaxed_in": "r²SCAN", "before_relaxation": {"source": "a guess, made by putting other elements into another crystal's structure, with its cell estimated from like compounds, by learned potentials and a fit to DFT's volumes", "space_group": "Fm-3m", "cell": {"a": 8.469}, "sites": [["Ra", "8c", 0.25, 0.25, 0.25], ["In", "4a", 0, 0, 0], ["Sb", "4b", 0.5, 0.5, 0.5], ["O", "24e", 0.2601, 0, 0]]}}, "values": {"formation_energy_eV_per_atom": -2.319, "energy_above_hull_meV_per_atom": 0, "cohesive_energy_eV_per_atom": 4.81, "band_gap_eV": 1.23, "gap_is_direct": true, "least_direct_gap_eV": 1.23, "density_g_per_cm3": 8.82, "volume_Å3_per_atom": 14.77, "magnetic_order": "none", "formation_energy_with_spin_orbit_eV_per_atom": -2.312, "band_gap_with_spin_orbit_eV": 1.23, "least_direct_gap_with_spin_orbit_eV": 1.23, "dimensions_of_bonding": 3, "is_polar": false, "nearest_neighbours_Å": {"Sb–O": 2.01, "In–O": 2.19, "Ra–O": 2.97}, "neighbours": {"Ra": "12 O at 2.97 Å [RaO₁₂ cuboctahedron]", "In": "6 O at 2.19 Å [InO₆ octahedron]", "Sb": "6 O at 2.01 Å [SbO₆ octahedron]", "O": "1 Sb at 2.01 Å, 1 In at 2.19 Å (Sb–O–In 180°) and 4 Ra at 2.97 Å"}, "shortest_distances_of_other_pairs_Å": {"Ra–In": 3.63, "Ra–Sb": 3.63}, "lowest_mixture_of_other_formulas": [{"formula": "Ra4InSbO8", "space_group": "Cmmm", "share_of_atoms": 0.6, "formation_energy_eV_per_atom": -2.449, "structure_is_by_analogy": true}, {"formula": "RaSb2O6", "space_group": "P-31m", "share_of_atoms": 0.257, "formation_energy_eV_per_atom": -2.045, "structure_is_by_analogy": true}, {"formula": "In2O3", "space_group": "Ia-3", "share_of_atoms": 0.143, "formation_energy_eV_per_atom": -1.851, "structure_is_from": "the Materials Project"}], "energy_above_that_mixture_meV_per_atom": -59}, "notes_on_the_results": {"notes": ["Through its 12 O, Ra shares faces with 6 Ra, 4 In and 4 Sb, and corners with 12 Ra. Through its 6 O, In shares faces with 8 Ra, and corners with 6 Sb. Through its 6 O, Sb shares faces with 8 Ra, and corners with 6 In.", "The formation energy is relative to bcc Ra, tetragonal In, rhombohedral Sb and O₂ molecules.", "The relaxed crystal is itself among the listed phases, one built by analogy with a form of Ba₂InSbO₆.", "No moments survive from a start with parallel spins.", "The band gap is direct, at Γ."]}, "run_times": {"relaxation_and_ground_state": ["The learned potential PET-MAD, first guess at the structure, which DFT may not use (10 atoms): 9 s on 4 vCPUs (AMD EPYC).", "r²SCAN single point, 3 runs (10 atoms): from 7 s (4×4×4 k-mesh) to 26 s (4×4×4 k-mesh, spin-polarised) on 4 vCPUs (Intel Xeon), summing to 45 s.", "r²SCAN relaxation (10 atoms, 5×5×5 k-mesh, 5 steps): 35 s on 4 vCPUs (Intel Xeon).", "r²SCAN single point with band energies, 2 runs (10 atoms, 4×4×4 k-mesh): 6 s (bands at 2 k-points) and 14 s (bands at 32 k-points) on 4 vCPUs (Intel Xeon).", "r²SCAN+SOC single point with band energies (10 atoms, 4×4×4 k-mesh, bands at 6 k-points): 46 s on 4 vCPUs (Intel Xeon).", "Together these used 10 vCPU-minutes."]}}